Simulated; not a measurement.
{"formula": "Ba3B10O17Br2", "space_group": "C2/c", "property": "spin–orbit splittings at the band edges", "method": {"name": "r²SCAN with spin–orbit coupling", "program": "dft", "known_error": "In our tests on 11 semiconductors with no atom heavier than tellurium, r²SCAN's split-off energies were typically 5% under the measured ones (in Carrier and Wei, arXiv:cond-mat/0403409), while its gaps are usually too narrow, and its spin splittings have had only one test against measurement (Sakano et al., arXiv:1205.3005)."}, "notes": ["The bands, and so the gap, were made self-consistent with spin–orbit coupling, with no atom moved.", "The crystal has an inversion, which with time reversal keeps every level twofold, so no band's spins are split.", "The remaining notes are on the crystal's structure and ground state.", "The gap in r²SCAN is typically 20 to 30% too narrow, by our tests."], "values": {"r²SCAN_gap_without_the_coupling_eV": 5.18, "r²SCAN_gap_with_the_coupling_eV": 5.13, "valence_top_at": "Γ", "conduction_bottom_at": "Γ", "valence_spin_splitting_meV": 0, "valence_spin_splitting_coefficient_α_eV_Å": 0, "conduction_spin_splitting_meV": 0, "conduction_spin_splitting_coefficient_α_eV_Å": 0}, "structure": {"cell": {"a": 11.688, "b": 6.669, "c": 22.548, "beta": 102.76}, "sites": [["Ba", "4e", 0, 0.1481, 0.25], ["Ba", "8f", 0.1132, 0.2808, 0.0557], ["B", "8f", 0.0244, 0.3324, 0.8093], ["B", "8f", 0.0318, 0.2211, 0.9129], ["B", "8f", 0.113, 0.4426, 0.3923], ["B", "8f", 0.1641, 0.087, 0.4276], ["B", "8f", 0.1791, 0.1779, 0.5708], ["O", "4e", 0, 0.727, 0.25], ["O", "8f", 0.0038, 0.1876, 0.8485], ["O", "8f", 0.0543, 0.4314, 0.9295], ["O", "8f", 0.0617, 0.1381, 0.5586], ["O", "8f", 0.0713, 0.4844, 0.3275], ["O", "8f", 0.0841, 0.2268, 0.4017], ["O", "8f", 0.1405, 0.1044, 0.9417], ["O", "8f", 0.2175, 0.3625, 0.5553], ["O", "8f", 0.2422, 0.469, 0.409], ["Br", "8f", 0.2252, 0.4223, 0.1943]], "relaxed_in": "r²SCAN", "starting_structure": "a measured one from the Crystallography Open Database"}, "ground_state": {"method": "r²SCAN", "program": "dft", "energy_above_hull_meV_per_atom": 0, "magnetic_order": "none"}, "notes_on_the_results": {"notes": ["Without the coupling, neither edge is a threefold level that lies clear of the other bands, so no split-off energy is given."]}, "run_times": {"this_property": ["r²SCAN+SOC single point with band energies (64 atoms, 12 k-points, with a search for the band edges over many further k-points): 48 s on 16 vCPUs (AMD EPYC)."]}}